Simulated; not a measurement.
{"formula": "Y2RuIr", "space_group": "Fm-3m", "property": "Mössbauer parameters", "of": {"nucleus": "99Ru"}, "method": {"name": "r²SCAN", "program": "dft", "known_error": "In our tests its isomer shifts missed 11 measured ones by 0.06 mm/s on average, of a range of 1.9."}, "notes": ["The parameters are for atoms at rest. Velocities are for the γ ray of 89.4 keV.", "The isomer shift is against Ru metal, from the density at the nucleus by a straight line that is fitted to the measured shifts of 11 sites. Four of those are complex ions, which we calculated in salts of our own choice.", "The values leave out spin–orbit coupling."], "structure": {"cell": {"a": 6.803}, "sites": [["Y", "8c", 0.25, 0.25, 0.25], ["Ru", "4a", 0, 0, 0], ["Ir", "4b", 0.5, 0.5, 0.5]], "relaxed_in": "r²SCAN", "starting_structure": "a calculated one from the Materials Project"}, "values": {"sites": {"Ru": {"isomer_shift_mm_per_s": -0.28, "quadrupole_coupling_mm_per_s": 0}}}, "ground_state": {"method": "r²SCAN", "program": "dft", "energy_above_hull_meV_per_atom": 31, "magnetic_order": "none"}, "notes_on_the_results": {"notes": ["By Löwdin's projections, Ru's d orbitals hold 7.58 electrons. These counts move charge from anions to cations, so they compare only between sites with like neighbours, and to about 0.03 electron."]}, "run_times": {"this_property": ["r²SCAN single point with electric field gradients, 2 runs (4 atoms): 15 s (17×17×17 k-mesh) and 23 s (23×23×23 k-mesh) on 4 vCPUs.", "r²SCAN single point (4 atoms, 14×14×14 k-mesh): 12 s on 4 vCPUs (Intel Xeon).", "Together these used 3.3 vCPU-minutes."]}}